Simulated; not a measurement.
{"formula": "Ba3Rh3In", "space_group": "Cmcm", "property": "orbital make-up of the electronic states", "method": {"name": "r²SCAN, with Löwdin's projections of the states", "program": "our DFT code", "known_error": "In our tests on 61 crystals, our DFT code and VASP agreed within 0.05 eV on a centre and 1 point on a share nine times in ten, but another choice of orbitals often changes a share by 10 to 60% of itself, and typically moves a centre by 0.1 eV, or by 0.3 for an early metal's d and 0.7 for a metal's p."}, "notes": ["Our DFT code projects the states on free atoms' orbitals, made orthogonal by Löwdin's method, and our own script averages over energy, so counts and shares are approximate.", "A shell's centre is the mean energy of the middle 80% of its filled states, over all its element's atoms, and its marks are the means around their 10% and 90% points. Its count includes its share of the bonds, so a formally empty shell has one too.", "Energies are from the Fermi level, and states are counted down to −12 eV, or −17 for Ba 5p, In 5s and In 5p. A shell may have gaps between its marks, so its centre is a mean and needn't be a level. Weight in a distant band can pull a mark far out, and the centre too.", "Densities of states are of both spins, and are converged to about 5%, except beside narrow peaks and in dips. Those at the Fermi level are averaged over about 0.1 eV, so beside a steep edge they take in its tail.", "The rest of the states lies in shells that aren't named, such as most elements' outer s, or in no orbital, as between the atoms. Most metals' empty p shells aren't projected on, so their neighbours' counts and shares take in part of that weight.", "The empty d shell of Ba is projected on for the shares, and not for the counts.", "The d shell of Ba is wide enough to take in part of the neighbours' states, so its weight at the Fermi level can be too high.", "These states are calculated without spin–orbit coupling, which would split Ba 5p and In 5p."], "values": {"filled_shells": {"Ba 5p": {"electrons_per_atom": 5.9, "centre_eV": -13.69, "lower_mark_eV": -14.1, "upper_mark_eV": -13.3}, "Rh 4d": {"electrons_per_atom": 8.7, "centre_eV": -1.79, "lower_mark_eV": -2.9, "upper_mark_eV": -0.7}, "In 5s": {"electrons_per_atom": 1.5, "centre_eV": -5.77, "lower_mark_eV": -6.4, "upper_mark_eV": -2.3}, "In 5p": {"electrons_per_atom": 2.2, "centre_eV": -2.29, "lower_mark_eV": -5.8, "upper_mark_eV": -0.6}}, "states_at_the_fermi_level_per_eV_per_atom": 0.52, "mean_states_per_eV_per_atom_in_ranges_from_the_fermi_level": {"−1.5 to 0 eV": 1.13, "−0.3 to 0 eV": 0.48, "0 to 0.3 eV": 0.57, "0 to 1.5 eV": 0.71}, "shares_at_the_fermi_level_percent": {"Rh 4d": 45, "Ba 5d": 28, "In 5p": 12, "In 5s": 2, "the rest": 13}, "states_at_the_fermi_level_per_eV_per_atom_of_its_element": {"Ba 5d": 0.34, "Rh 4d": 0.55, "In 5s": 0.081, "In 5p": 0.42}}, "structure": {"cell": {"a": 4.526, "b": 11.669, "c": 14.557}, "sites": [["Ba", "4c", 0, -0.0022, 0.25], ["Ba", "8f", 0, 0.2824, 0.6093], ["Rh", "4c", 0, 0.3205, 0.25], ["Rh", "8f", 0, 0.4313, 0.0881], ["In", "4a", 0, 0, 0]], "relaxed_in": "r²SCAN", "starting_structure": "a calculated one from the Alexandria database"}, "ground_state": {"method": "r²SCAN", "program": "our DFT code", "energy_above_hull_meV_per_atom": 7, "magnetic_order": "none"}, "notes_on_the_results": {"notes": ["Within 1.5 eV of the Fermi level the density of states, per eV and atom and averaged over about 0.1 eV, is highest (2.83) at the lower end of that range. Within 1.5 eV of the Fermi level it is lowest (0.41) at −0.30 eV."]}, "run_times": {"this_property": ["Our DFT code, r²SCAN single point with density of states, 2 runs (14 atoms, 243 k-points, 1,280-point k-mesh for the density of states): 74 to 76 s each on 16 vCPUs (AMD EPYC).", "Of these, the runs added for the analysis of the shells (methods run: r²SCAN) used 20 vCPU-minutes.", "Of these, the runs added for the analysis of the Fermi level (methods run: r²SCAN) used 20 vCPU-minutes.", "A calculation may also rest on runs that weren't added for it."]}}